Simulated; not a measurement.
{"material": "AlN with Zr on 6.25% of the cation sites and compensating vacancies on 2.08% of the cation sites, as a (0001) film at -2% biaxial strain", "series": ["AlN with 3 X on cation sites and 1 cation vacancy, in a cell of 48 formula units, as a film at -2% strain: the element X changes", "AlN with 3 Zr on cation sites and 1 cation vacancy, in a cell of 48 formula units, as a film: the strain changes"], "method": "Plane-wave PAW DFT in our DFT code, with static nuclei, in a neutral periodic cell of 48 formula units, Al44Zr3N48. Structures were searched with the learned potential PET-MAD, which also proposed the steps, and relaxed on r²SCAN+rVV10's forces at the k-point (¼, ¼, ¼). Values in r²SCAN, PBEsol and LDA are each relaxed again in that functional, on its own lattice, and HSE06's are single points on the r²SCAN+rVV10 structures. Energies, gaps and charges are taken on four k-points that include Γ, after a search for lower electronic states, which also tries spin in the main method, and in the others if the gap is narrow. A gap is between the last filled and the first empty level there, a defect's included. The smooth cutoff is centred at 570 eV, or 510 eV in HSE06. The film is a bulk cell with no surfaces, whose plane is held at this strain from the same composition's stress-free wurtzite phase (positive is tensile). Its height is free. The cations are in one fixed quasi-random arrangement. Coordinations are Hoppe's effective ones, with their weighted bond lengths. The dopants' and vacancies' sites aren't searched again in the reversed state, so it can differ in energy. Uniform reversal is a climbing elastic band on which the columns of atoms along c are held in step. The atoms are otherwise free. A barrier is its top over the starting state. That top wasn't tested for a second unstable direction, so a lower way may lie beside it. The polarisation is half the charge that a reversal moves along c, by Berry phases. Those phases, and the images' and the reversed state's energies, are at (¼, ¼, ¼). The steepest slope is the field along c at which the band's own path would run downhill throughout. Nothing is relaxed in a field, so it only estimates the intrinsic coercive field. Real films switch by nuclei and moving walls, at lower fields. The free path holds no atoms, and its barrier depends on the cell's size. It was searched with PET-MAD, on which its way between the saddles rests. The other methods have only the saddle that is highest in the main one.", "known_errors": ["The checks against measurements give mean differences, for r²SCAN+rVV10 unless another method is named. Our marks were set beforehand. A value's is in brackets, and changes between compositions or stresses have to be within 50% of their size, with 80% going the right way.", "The polarisation, against the remanent one of AlScN, AlBN, AlYN, AlGdN, GaScN and ZnMgO films: 7% off on 15 values (mark 10%); the changes are 37% off; 6 of 6 go the right way. This met our marks.", "The steepest slope of a uniform reversal's energy against its polarisation, in stress-free cells, against alloy films' coercive fields: 4.0 times as large on 9 values (mark 50%). This missed our marks. In clamped AlScN it's 6 times. Films switch by nuclei and moving walls.", "That slope's relative changes, against those of coercive fields: the changes are 39% off; 12 of 14 go the right way. This met our marks.", "Barriers have no measured values. Other dopants weren't checked, nor the effects of vacancies.", "VASP's r²SCAN+rVV10 differs by 1% on 6 barriers (of 228 meV per formula unit on average).", "In undoped crystals, on 24 barriers (of 409 meV per formula unit on average), the differences from the RPA are 3% for r²SCAN+rVV10, 4% for r²SCAN, 8% for PBEsol, 4% for LDA and 2% for HSE06.", "The free path is searched twice, the second time harder, and the lower sound one is kept. ", "Our DFT code warns that the Berry phases' mesh is coarse, but 2×2×4 k-points changed 7 polarisations by 0.2% at most.", "Another quasi-random arrangement of the dopants changed 12 uniform barriers by 4% on average, and 19 meV per formula unit at most."], "starting_state": {"r²SCAN+rVV10": {"a_A": 3.086, "c_A": 5.025, "c_over_a": 1.628, "mean_u": 0.3808, "least_and_most_buckling_of_a_column_A": [0.42, 0.66], "volume_per_cation_site_A3": 20.72, "by_element": {"Al": {"coordination": 4.0, "bond_A": 1.874, "bader_charge_e": 2.5}, "Zr": {"coordination": 3.9, "bond_A": 2.034, "bader_charge_e": 2.29}, "N": {"coordination": 3.9, "bond_A": 1.88, "bader_charge_e": -2.44}}, "mean_stress_in_the_plane_GPa": -9.3}, "gap_eV": {"r²SCAN+rVV10": 2.84, "HSE06": 3.69}}, "uniform_reversal": {"by the layered hexagonal structure": {"motion": "Each buckled layer flattens, and buckles the other way.", "barrier_meV_per_formula_unit": {"r²SCAN+rVV10": 474.2, "r²SCAN": 476.8, "PBEsol": 433.9, "LDA": 444.7, "HSE06": 467.2}, "polarisation_uC_per_cm2": {"r²SCAN+rVV10": 136.6, "r²SCAN": 136.4, "PBEsol": 135.6, "LDA": 137.4}, "steepest_slope_as_a_field_there_and_back_MV_per_cm": {"r²SCAN+rVV10": [38.5, 38.6], "r²SCAN": [38.6, 38.7], "PBEsol": [35.4, 35.4], "LDA": [36.8, 36.8]}, "reversed_state's_energy_meV_per_formula_unit": {"r²SCAN+rVV10": 0.2, "r²SCAN": 0.2, "PBEsol": 0.2, "LDA": 0.2}, "r²SCAN+rVV10": {"anions'_mean_travel_against_the_cations_A": 1.202, "effective_charge_of_an_anion_over_that_travel_e": -2.94, "images": {"charge_switched_uC_per_cm2": [0.0, 7.8, 21.2, 42.0, 69.3, 101.9, 136.7, 170.0, 202.3, 231.1, 252.3, 265.6, 273.2], "energy_meV_per_formula_unit": [0.0, 21.2, 83.4, 184.8, 313.5, 429.1, 474.3, 432.7, 321.3, 186.6, 82.5, 20.9, 0.2], "largest_force_left_eV_per_A": 0.05}}, "top": {"r²SCAN+rVV10": {"a_A": 3.086, "c_A": 4.569, "c_over_a": 1.481, "mean_u": 0.5, "least_and_most_buckling_of_a_column_A": [-0.05, 0.05], "volume_per_cation_site_A3": 18.84, "by_element": {"Al": {"coordination": 3.3, "bond_A": 1.79, "bader_charge_e": 2.52}, "Zr": {"coordination": 3.9, "bond_A": 1.993, "bader_charge_e": 2.3}, "N": {"coordination": 3.2, "bond_A": 1.799, "bader_charge_e": -2.46}}, "mean_stress_in_the_plane_GPa": -42.3}, "gap_eV": {"r²SCAN+rVV10": 2.85, "HSE06": 3.61}}}}, "lowest_free_path_found": {"search": "PET-MAD relaxed 10 paths, towards 1 reversed state. The one that was kept, by its r²SCAN+rVV10 top, began as the route by the layered hexagonal structure, taken by single columns. It has 22 high summits in PET-MAD, of which r²SCAN+rVV10 refined 1.", "barrier_meV_per_formula_unit": {"r²SCAN+rVV10": 78.8, "r²SCAN": 74.5, "PBEsol": 77.9, "LDA": 81.9, "HSE06": 75.0}, "r²SCAN+rVV10": {"barrier_eV_per_cell": 3.78, "barrier_over_the_lowest_uniform_one": 0.17, "columns_at_the_top": {"under a fifth of the way": 17, "on their way": 2, "over four fifths of the way": 5}}, "top": {"r²SCAN+rVV10": {"a_A": 3.086, "c_A": 5.143, "c_over_a": 1.667, "mean_u": 0.4363, "least_and_most_buckling_of_a_column_A": [-0.67, 0.71], "volume_per_cation_site_A3": 21.21, "by_element": {"Al": {"coordination": 3.9, "bond_A": 1.87, "bader_charge_e": 2.5}, "Zr": {"coordination": 3.9, "bond_A": 2.031, "bader_charge_e": 2.31}, "N": {"coordination": 3.8, "bond_A": 1.876, "bader_charge_e": -2.44}}, "mean_stress_in_the_plane_GPa": -8.9}, "gap_eV": {"r²SCAN+rVV10": 3.0, "HSE06": 3.84}}}, "changes": {"from": "AlN with Zr on 6.25% of the cation sites and compensating vacancies on 2.08% of the cation sites, as a (0001) film at 0% biaxial strain", "the barrier to uniform reversal by the layered hexagonal structure, in meV per formula unit": {"r²SCAN+rVV10": 144.4, "r²SCAN": 141.0, "PBEsol": 141.5, "LDA": 148.0, "HSE06": 142.3, "methods_agree_on_the_sign": "yes"}, "the barrier on the lowest free path found, in meV per formula unit": {"r²SCAN+rVV10": -2.2, "r²SCAN": -3.9, "PBEsol": -1.0, "LDA": 0.7, "HSE06": -3.4, "methods_agree_on_the_sign": "too close to tell"}, "the polarisation that reverses by the layered hexagonal structure, in μC/cm²": {"r²SCAN+rVV10": 10.9, "r²SCAN": 10.7, "PBEsol": 11.4, "LDA": 11.5, "methods_agree_on_the_sign": "yes"}}, "r²SCAN+rVV10_structure_at_the_top_by_the_layered_hexagonal_structure": {"cell_A": [[9.258, 0.0, 0.0], [0.0, 10.69, 0.0], [0.0, 0.0, 9.138]], "fractional_positions": {"Al": "0.9989 0.0022 0.9705; 0.1643 0.2552 0.9719; 0.0005 0.1686 0.2154; 0.1618 0.4196 0.2202; 0.9962 0.0027 0.4679; 0.1621 0.2578 0.4704; 0.9990 0.1706 0.7248; 0.1645 0.4192 0.7228; 0.9979 0.5017 0.9700; 0.1662 0.7470 0.9682; 0.0014 0.6649 0.2220; 0.1631 0.9142 0.2059; 0.9936 0.4967 0.4713; 0.1623 0.7450 0.4706; 0.0011 0.6639 0.7165; 0.1621 0.9166 0.7327; 0.3317 0.9997 0.9695; 0.5016 0.2486 0.9876; 0.3286 0.1681 0.2068; 0.5012 0.4138 0.2104; 0.5037 0.2560 0.4586; 0.3306 0.1679 0.7362; 0.3320 0.5028 0.9889; 0.4982 0.7475 0.9511; 0.3307 0.6686 0.2275; 0.5003 0.9164 0.2040; 0.3357 0.4994 0.4583; 0.5065 0.7434 0.4812; 0.3295 0.6695 0.7120; 0.5017 0.9171 0.7319; 0.6689 0.9984 0.9693; 0.8317 0.2482 0.9705; 0.6685 0.1646 0.2184; 0.8299 0.4123 0.1837; 0.6707 0.9996 0.4679; 0.8334 0.2509 0.4695; 0.6690 0.1636 0.7220; 0.8331 0.4186 0.7573; 0.8369 0.7525 0.9503; 0.8356 0.9185 0.2200; 0.6748 0.4959 0.4701; 0.8325 0.7494 0.4812; 0.6723 0.6666 0.7298; 0.8362 0.9201 0.7162", "Zr": "0.3326 0.0011 0.4697; 0.5110 0.4222 0.7534; 0.6693 0.6541 0.1847", "N": "0.0015 0.0026 0.2169; 0.1655 0.2527 0.2190; 0.0010 0.1675 0.4718; 0.1652 0.4229 0.4665; 0.0012 0.0040 0.7215; 0.1668 0.2529 0.7233; 0.0020 0.1671 0.9684; 0.1668 0.4202 0.9766; 0.9942 0.5004 0.2130; 0.1654 0.7494 0.2210; 0.9974 0.6629 0.4731; 0.1515 0.9091 0.4682; 0.9995 0.4992 0.7287; 0.1647 0.7525 0.7176; 0.0003 0.6683 0.9652; 0.1657 0.9155 0.9706; 0.3315 0.9998 0.2178; 0.4983 0.2452 0.2190; 0.3322 0.1832 0.4702; 0.5001 0.4188 0.4704; 0.3310 0.9993 0.7214; 0.5007 0.2383 0.7257; 0.3305 0.1661 0.9731; 0.4959 0.4153 0.9827; 0.3332 0.5013 0.2245; 0.4914 0.7536 0.2146; 0.3338 0.6684 0.4700; 0.5133 0.9082 0.4711; 0.3245 0.5065 0.7212; 0.4999 0.7494 0.7192; 0.3324 0.6678 0.9694; 0.4984 0.9169 0.9647; 0.6662 0.9976 0.2174; 0.8338 0.2464 0.2122; 0.6661 0.1654 0.4668; 0.8384 0.4103 0.4705; 0.6678 0.9980 0.7200; 0.8309 0.2507 0.7276; 0.6652 0.1632 0.9740; 0.8330 0.4148 0.9705; 0.6692 0.4805 0.2504; 0.8444 0.7554 0.2169; 0.6704 0.6654 0.4692; 0.8347 0.9166 0.4692; 0.6862 0.5070 0.6897; 0.8377 0.7541 0.7160; 0.6687 0.6711 0.9558; 0.8353 0.9180 0.9671"}}, "run_times": ["one route's r²SCAN+rVV10 relaxations and elastic bands in our DFT code, with starts and steps from PET-MAD (95 atoms): 671 s on 8 vCPUs (AMD EPYC 9755).", "a search for paths with PET-MAD, and its r²SCAN+rVV10 saddles in our DFT code, 2 runs (95 atoms): 2,806 to 5,101 s each on 16 vCPUs (AMD EPYC 9755, Intel Xeon 6975P-C).", "r²SCAN+rVV10 single points in our DFT code, with a search for lower electronic states and Bader charges (95 atoms): 412 s on 8 vCPUs (AMD EPYC 9755).", "the phases, bands and saddle relaxed again in r²SCAN, in our DFT code, with steps from PET-MAD (95 atoms): 434 s on 8 vCPUs (AMD EPYC 9755).", "r²SCAN single points in our DFT code, with a search for lower electronic states (95 atoms): 144 s on 8 vCPUs (AMD EPYC 9755).", "the phases, bands and saddle relaxed again in PBEsol, in our DFT code, with steps from PET-MAD (95 atoms): 305 s on 8 vCPUs (AMD EPYC 9755).", "PBEsol single points in our DFT code, with a search for lower electronic states (95 atoms): 56 s on 8 vCPUs (AMD EPYC 9755).", "the phases, bands and saddle relaxed again in LDA, in our DFT code, with steps from PET-MAD (95 atoms): 327 s on 8 vCPUs (AMD EPYC 9755).", "LDA single points in our DFT code, with a search for lower electronic states (95 atoms): 46 s on 8 vCPUs (AMD EPYC 9755).", "HSE06 single points in our DFT code, with a search for lower electronic states (95 atoms): 22 s on one H100.", "r²SCAN+rVV10 single points in our DFT code, with a search for lower electronic states and Berry phases (95 atoms): 340 s on 8 vCPUs (AMD EPYC 9755).", "r²SCAN single points in our DFT code, with a search for lower electronic states and Berry phases (95 atoms): 288 s on 8 vCPUs (AMD EPYC 9755).", "PBEsol single points in our DFT code, with a search for lower electronic states and Berry phases (95 atoms): 92 s on 8 vCPUs (AMD EPYC 9755).", "LDA single points in our DFT code, with a search for lower electronic states and Berry phases (95 atoms): 84 s on 8 vCPUs (AMD EPYC 9755)."]}